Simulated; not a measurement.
{"material": "amorphous Zr₀.₈Ti₀.₂O₁.₂₂N₀.₅₂ on GaN", "family": "amorphous insulators on GaN and silicon carbide", "design": {"channel": "GaN", "host": "Zr", "guest": "Ti", "share": 0.2, "nitrogen": 0.3}, "what": "one cell of amorphous Zr₀.₈Ti₀.₂O₁.₂₂N₀.₅₂", "formula": "Ti8Zr30N20O46", "method": "Quenched from the melt with the learned potential PET-MAD, which also gave the vibrations, and relaxed with its cell in r²SCAN (our DFT code). The gap with vibrations is from one snapshot, so its difference from the gap at rest is noisy. A gap is at Γ. It passes over one filled level for every 20 anions, and up to as many empty ones that are spread over fewer than ten atoms. The optical permittivity is from r²SCAN in VASP.", "check_against_measurements": {"summary": "Barriers for holes were compared with 18 photoemission values from three groups, mostly of simple oxides on GaN. A change of insulator within one group's values was 0.63 eV off, against 1.03 eV for predicting no change, but among the metal oxides alone it was hardly better than predicting no change. Barriers for electrons failed the same check (1.6 eV off, no better than no change), and oxynitrides, the interface's own dipole and the other properties are unchecked.", "properties": {"barrier for holes": {"bar": "missed, with an error in a change of 0.63 eV, where 0.5 was allowed and predicting no change gives 1.03", "least_change_taken_as_resolved": "0.65 eV"}}, "failed": {"barrier for electrons": "an error in a change of 1.63 eV, against a bar of 0.50 and 1.60 for predicting no change"}}, "known_limit": "Against 12 measured cases on GaN and SiC, ten of this method's conduction edges were within about 0.8 eV, as often high as low. MgO's was about 3 eV too low, and that of an oxide of Al and Ti 1.5 eV too high. So a change in the barrier for electrons between insulators was no better than predicting none.", "caveats": ["By our own rule, a cell is partly crystallised if its cations' strongest Bragg peak is over half a perfect crystal's. Glassy ones have 0.15 to 0.4 of it, and some lie between.", "The hybrid's gaps of these glasses can miss those of real films by about 2 eV either way. Silica's is 9.9 eV against a measured 8.9 (Afanas'ev and Stesmans, 2000), and MgO's barriers on GaN are 2.3 eV for holes and 0.1 for electrons, against a measured 1.2 and 2.8 (Supardan and colleagues, 2019)."], "quench_ps": 14.4, "partly_crystallised": true, "density_g_cm3": 5.121, "optical_permittivity_zz": 5.79, "gap_ev": {"r2scan": 2.91, "hse06": 3.816, "dielectric_dependent_pbe0": 3.942, "dielectric_dependent_pbe0_with_vibrations": 3.526}, "cations": {"Ti": {"anions_around": 5.375, "median_bond_angstrom": 1.974}, "Zr": {"anions_around": 6.5, "median_bond_angstrom": 2.159}}, "largest_force_left_ev_angstrom": 0.052, "structure_from_learned_potential": {"lattice_angstrom": [[11.002, 0.0, 0.0], [0.0, 11.002, 0.0], [0.0, 0.0, 11.002]], "sites_fractional": [["Ti", 0.3388, 0.662, 0.2014], ["O", 0.3655, 0.5994, 0.9155], ["O", 0.4951, 0.2671, 0.577], ["Zr", 0.0236, 0.3127, 0.0761], ["Zr", 0.1883, 0.0798, 0.2795], ["N", 0.8689, 0.8185, 0.5195], ["N", 0.2238, 0.5761, 0.1194], ["Zr", 0.6426, 0.1712, 0.6456], ["N", 0.8604, 0.077, 0.4448], ["O", 0.2886, 0.7442, 0.3503], ["O", 0.7178, 0.9957, 0.623], ["O", 0.0706, 0.9798, 0.5381], ["O", 0.5245, 0.8788, 0.7855], ["N", 0.2821, 0.8196, 0.8227], ["Zr", 0.6963, 0.9564, 0.4143], ["Ti", 0.5634, 0.0469, 0.9307], ["Zr", 0.9848, 0.8248, 0.363], ["O", 0.1479, 0.6004, 0.6689], ["Ti", 0.4979, 0.5474, 0.6125], ["Zr", 0.3789, 0.2563, 0.1093], ["O", 0.261, 0.0782, 0.11], ["Ti", 0.0788, 0.4263, 0.7746], ["Zr", 0.8766, 0.1632, 0.8625], ["O", 0.3568, 0.4644, 0.582], ["N", 0.5578, 0.8879, 0.2843], ["O", 0.6025, 0.6621, 0.9011], ["O", 0.5141, 0.3922, 0.1263], ["Zr", 0.3986, 0.3089, 0.7359], ["N", 0.6818, 0.6306, 0.6571], ["O", 0.0087, 0.3087, 0.879], ["O", 0.9989, 0.0145, 0.9816], ["O", 0.0883, 0.714, 0.475], ["Zr", 0.3706, 0.0073, 0.7446], ["Zr", 0.5652, 0.509, 0.2742], ["N", 0.5342, 0.1457, 0.0744], ["Zr", 0.8669, 0.3879, 0.5941], ["N", 0.7125, 0.3748, 0.2555], ["N", 0.9559, 0.4658, 0.1366], ["Zr", 0.7615, 0.2299, 0.3779], ["Ti", 0.7051, 0.6511, 0.4845], ["O", 0.786, 0.2645, 0.738], ["Ti", 0.1638, 0.7035, 0.8159], ["Zr", 0.7639, 0.594, 0.8446], ["Zr", 0.2555, 0.6005, 0.4812], ["Zr", 0.5255, 0.4963, 0.9586], ["O", 0.0466, 0.9617, 0.2446], ["Zr", 0.3935, 0.1436, 0.4798], ["N", 0.0429, 0.314, 0.6156], ["N", 0.5132, 0.1487, 0.788], ["Zr", 0.043, 0.6241, 0.0827], ["Zr", 0.1208, 0.1284, 0.6426], ["Zr", 0.9202, 0.8484, 0.914], ["Zr", 0.0863, 0.3194, 0.4169], ["N", 0.7105, 0.6304, 0.2886], ["O", 0.7985, 0.7871, 0.7915], ["O", 0.2109, 0.3303, 0.0553], ["O", 0.404, 0.3555, 0.9331], ["N", 0.9078, 0.3523, 0.4053], ["N", 0.4298, 0.9773, 0.5625], ["O", 0.3901, 0.5475, 0.3249], ["O", 0.1526, 0.4787, 0.3966], ["O", 0.8667, 0.5646, 0.4915], ["N", 0.3018, 0.1674, 0.6517], ["O", 0.0924, 0.7899, 0.9808], ["N", 0.5746, 0.8853, 0.0399], ["O", 0.8125, 0.8867, 0.2823], ["O", 0.3418, 0.9893, 0.3329], ["Zr", 0.9723, 0.68, 0.6122], ["N", 0.1068, 0.5456, 0.9084], ["O", 0.5842, 0.524, 0.467], ["Zr", 0.4457, 0.7853, 0.9343], ["O", 0.4078, 0.6904, 0.5667], ["O", 0.5255, 0.4597, 0.7579], ["O", 0.6058, 0.1205, 0.4411], ["O", 0.7023, 0.4411, 0.9547], ["O", 0.8827, 0.6675, 0.9692], ["O", 0.3327, 0.8177, 0.1023], ["O", 0.9524, 0.063, 0.7269], ["O", 0.1912, 0.1644, 0.4494], ["O", 0.2322, 0.3837, 0.7925], ["O", 0.7123, 0.3122, 0.5353], ["O", 0.0683, 0.2216, 0.24], ["Zr", 0.2044, 0.9517, 0.9618], ["Zr", 0.4334, 0.8419, 0.4391], ["O", 0.819, 0.8835, 0.0647], ["N", 0.865, 0.2072, 0.0526], ["O", 0.0281, 0.7873, 0.7562], ["N", 0.3927, 0.9868, 0.9427], ["Zr", 0.6746, 0.7947, 0.1716], ["O", 0.7339, 0.0524, 0.8879], ["Zr", 0.6892, 0.271, 0.1035], ["Zr", 0.8609, 0.506, 0.2932], ["Zr", 0.4416, 0.9703, 0.1511], ["Ti", 0.252, 0.4796, 0.9679], ["N", 0.6186, 0.8, 0.4933], ["O", 0.9705, 0.6842, 0.2503], ["O", 0.3534, 0.2256, 0.2849], ["O", 0.1842, 0.0443, 0.8067], ["Ti", 0.9048, 0.9849, 0.5758], ["O", 0.738, 0.1196, 0.2233], ["O", 0.5061, 0.6347, 0.1303], ["Zr", 0.8878, 0.0312, 0.1485], ["Zr", 0.6574, 0.8244, 0.6801], ["O", 0.9136, 0.5223, 0.7279]]}, "structure_after_r2scan": {"lattice_angstrom": [[11.453, -0.021, 0.061], [-0.021, 10.661, 0.095], [0.061, 0.095, 10.983]], "sites_fractional": [["Ti", 0.3496, 0.6457, 0.1842], ["O", 0.3994, 0.5953, 0.9726], ["O", 0.483, 0.2848, 0.5738], ["Zr", 0.039, 0.3017, 0.0725], ["Zr", 0.1841, 0.0672, 0.2929], ["N", 0.8596, 0.8398, 0.5291], ["N", 0.2168, 0.5853, 0.121], ["Zr", 0.6381, 0.1808, 0.6363], ["N", 0.8337, 0.0924, 0.4697], ["O", 0.3132, 0.6983, 0.3424], ["O", 0.7006, 0.9929, 0.6428], ["O", 0.0434, 0.0313, 0.5887], ["O", 0.521, 0.8659, 0.7818], ["N", 0.2929, 0.8042, 0.8288], ["Zr", 0.6933, 0.9562, 0.4296], ["Ti", 0.5468, 0.0659, 0.9434], ["Zr", 0.958, 0.8106, 0.364], ["O", 0.1427, 0.5917, 0.6673], ["Ti", 0.4546, 0.5042, 0.5663], ["Zr", 0.396, 0.3008, 0.1366], ["O", 0.2528, 0.0563, 0.1257], ["Ti", 0.0867, 0.4279, 0.7559], ["Zr", 0.8642, 0.186, 0.869], ["O", 0.3142, 0.4435, 0.5343], ["N", 0.5569, 0.9016, 0.2946], ["O", 0.6141, 0.6616, 0.8766], ["O", 0.5581, 0.3989, 0.0861], ["Zr", 0.3918, 0.2874, 0.7416], ["N", 0.7254, 0.6081, 0.6502], ["O", 0.0098, 0.3036, 0.8737], ["O", 0.0254, 0.006, 0.0187], ["O", 0.0758, 0.735, 0.4843], ["Zr", 0.3724, 0.984, 0.7424], ["Zr", 0.5916, 0.5164, 0.2461], ["N", 0.5182, 0.1558, 0.0895], ["Zr", 0.858, 0.403, 0.5885], ["N", 0.7264, 0.3844, 0.2406], ["N", 0.9701, 0.4558, 0.1321], ["Zr", 0.7522, 0.2422, 0.3761], ["Ti", 0.6991, 0.6375, 0.4806], ["O", 0.792, 0.2605, 0.715], ["Ti", 0.1646, 0.7068, 0.8136], ["Zr", 0.7865, 0.5903, 0.8455], ["Zr", 0.2182, 0.606, 0.4868], ["Zr", 0.5386, 0.4837, 0.9136], ["O", 0.0385, 0.9553, 0.2784], ["Zr", 0.3956, 0.1339, 0.4766], ["N", 0.0368, 0.33, 0.6119], ["N", 0.5101, 0.1431, 0.7757], ["Zr", 0.0429, 0.6216, 0.0748], ["Zr", 0.1366, 0.1569, 0.676], ["Zr", 0.9363, 0.8659, 0.9099], ["Zr", 0.0782, 0.3189, 0.4178], ["N", 0.7283, 0.6411, 0.2923], ["O", 0.8165, 0.7859, 0.782], ["O", 0.2257, 0.3344, 0.074], ["O", 0.3975, 0.357, 0.9285], ["N", 0.9031, 0.3503, 0.4052], ["N", 0.4306, 0.9615, 0.5579], ["O", 0.407, 0.475, 0.2304], ["O", 0.1297, 0.4894, 0.3838], ["O", 0.8794, 0.5813, 0.4758], ["N", 0.3075, 0.1442, 0.6455], ["O", 0.0999, 0.7879, 0.9703], ["N", 0.5766, 0.9075, 0.039], ["O", 0.8068, 0.8968, 0.2871], ["O", 0.3287, 0.963, 0.3427], ["Zr", 0.9478, 0.6978, 0.6253], ["N", 0.1324, 0.5407, 0.9024], ["O", 0.5632, 0.5338, 0.4371], ["Zr", 0.4613, 0.7867, 0.9469], ["O", 0.3899, 0.6647, 0.5594], ["O", 0.4852, 0.4661, 0.7314], ["O", 0.5993, 0.1263, 0.4518], ["O", 0.7136, 0.4326, 0.9134], ["O", 0.8962, 0.6714, 0.9669], ["O", 0.3468, 0.8148, 0.1046], ["O", 0.9047, 0.0244, 0.7925], ["O", 0.1973, 0.1731, 0.4473], ["O", 0.2155, 0.3314, 0.7706], ["O", 0.7012, 0.3389, 0.5272], ["O", 0.0685, 0.2112, 0.2441], ["Zr", 0.2112, 0.9481, 0.9761], ["Zr", 0.4387, 0.8243, 0.4375], ["O", 0.8209, 0.9017, 0.0541], ["N", 0.8784, 0.2056, 0.0605], ["O", 0.0377, 0.7974, 0.7511], ["N", 0.3909, 0.9943, 0.9434], ["Zr", 0.6701, 0.8134, 0.1732], ["O", 0.6962, 0.1549, 0.9277], ["Zr", 0.693, 0.2542, 0.0933], ["Zr", 0.8712, 0.5081, 0.2865], ["Zr", 0.4334, 0.9873, 0.1658], ["Ti", 0.2632, 0.4871, 0.9847], ["N", 0.6176, 0.7874, 0.5076], ["O", 0.9727, 0.6819, 0.2366], ["O", 0.3732, 0.1942, 0.2869], ["O", 0.183, 0.0397, 0.8188], ["Ti", 0.8865, 0.0022, 0.6008], ["O", 0.7364, 0.1217, 0.2267], ["O", 0.5399, 0.6708, 0.1416], ["Zr", 0.8979, 0.0328, 0.1568], ["Zr", 0.6599, 0.8036, 0.6935], ["O", 0.9262, 0.5233, 0.7344]]}, "run_times": ["r²SCAN and HSE06 on the channel's crystal in our DFT code (4 atoms): 11 s on 16 vCPUs (Intel Xeon).", "melt, quench and vibrations of the glass with PET-MAD, 6 runs (104 atoms): 1,680 to 4,623 s each on 4 vCPUs (AMD EPYC).", "r²SCAN relaxation of the glass in our DFT code, 6 runs (104 atoms): 252 to 1,016 s each on 16 vCPUs (Intel Xeon).", "levels of the glass in our DFT code, once with HSE06 and twice with dielectric-dependent PBE0, 6 runs (104 atoms): 358 to 567 s each on 16 vCPUs (Intel Xeon).", "melt and quench of the insulator on the channel with PET-MAD, 10 runs (285 atoms): 1,431 to 3,702 s each on 16 vCPUs (AMD EPYC).", "r²SCAN relaxation of the stack in our DFT code, 10 runs (375 atoms): 422 to 1,217 s each on 16 vCPUs (Intel Xeon)."]}